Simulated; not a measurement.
{"series": "The ions of IrMe₃₋ₙClₙ, in the gas", "what_changes": "the number of Me ligands that Cl replaces, n", "about": "These values are gathered from the members' own records, and the series may have further members that aren't given here. A pair of members is compared in the methods that have both. The methods disagree on it if two put it in opposite orders, each by more than any stated margin, and it's otherwise too close to tell if one is within that margin. Signs are counted likewise. A percentage is null where the mean size is within the margin. Agreement between methods doesn't show that they're right.", "quantities": [{"quantity": "the vertical ionisation energy, in eV", "methods_and_checks": ["Single points in PySCF, in a triple-zeta basis with diffuse functions (quadruple zeta for CCSD(T)), on ωB97X-D3(BJ) structures, with a shared spin–orbit shift and, unless the value is vertical, zero-point energy. A member may never have been made. The check that follows covers only the members that are marked as within it. On 24 measured vertical ionisation energies of transition metals' compounds (d⁰ and d¹⁰ halides and oxides, metallocenes and two carbonyls), ωB97M-V is off by a mean of 0.22 eV (2.3%), which passes the limit of 5% that was set beforehand, as do its trends."], "members": [{"member": "IrMe3", "ωB97M-V": 7.53, "PBE0-D3(BJ)": 7.45, "r²SCAN-D4": 7.4, "B2GP-PLYP-D3(BJ)": 7.57, "CCSD(T)": 7.64}, {"member": "IrMeCl2", "ωB97M-V": 9.45, "PBE0-D3(BJ)": 9.23, "r²SCAN-D4": 9.13, "B2GP-PLYP-D3(BJ)": 9.32, "CCSD(T)": 9.43}, {"member": "IrCl3", "ωB97M-V": 9.9, "PBE0-D3(BJ)": 9.67, "r²SCAN-D4": 9.42, "B2GP-PLYP-D3(BJ)": 9.62, "CCSD(T)": 9.77}], "agreement": {"margin": 0.05, "all methods": {"on_each_member's_sign": {"agree": 3, "disagree": 0}, "on_each_pair's_order": {"agree": 3, "disagree": 0}}, "PBE0-D3(BJ) against ωB97M-V": {"on_each_member's_sign": {"agree": 3, "disagree": 0}, "on_each_pair's_order": {"agree": 3, "disagree": 0}, "mean_difference": -0.177, "mean_absolute_difference_as_percent_of_the_mean_size": 2.0, "mean_absolute_difference_in_changes_between_members_as_percent_of_their_mean_size": 6.3}, "r²SCAN-D4 against ωB97M-V": {"on_each_member's_sign": {"agree": 3, "disagree": 0}, "on_each_pair's_order": {"agree": 3, "disagree": 0}, "mean_difference": -0.31, "mean_absolute_difference_as_percent_of_the_mean_size": 3.5, "mean_absolute_difference_in_changes_between_members_as_percent_of_their_mean_size": 14.8}, "B2GP-PLYP-D3(BJ) against ωB97M-V": {"on_each_member's_sign": {"agree": 3, "disagree": 0}, "on_each_pair's_order": {"agree": 3, "disagree": 0}, "mean_difference": -0.123, "mean_absolute_difference_as_percent_of_the_mean_size": 1.7, "mean_absolute_difference_in_changes_between_members_as_percent_of_their_mean_size": 13.5}, "CCSD(T) against ωB97M-V": {"on_each_member's_sign": {"agree": 3, "disagree": 0}, "on_each_pair's_order": {"agree": 3, "disagree": 0}, "mean_difference": -0.0133, "mean_absolute_difference_as_percent_of_the_mean_size": 1.0, "mean_absolute_difference_in_changes_between_members_as_percent_of_their_mean_size": 10.1}}}, {"quantity": "the adiabatic ionisation energy, in eV", "methods_and_checks": ["Single points in PySCF, in a triple-zeta basis with diffuse functions (quadruple zeta for CCSD(T)), on ωB97X-D3(BJ) structures, with a shared spin–orbit shift and, unless the value is vertical, zero-point energy. A member may never have been made. Each ion has the lowest form that any start reached. Other isomers weren't searched for, and may lie lower. The check that follows covers only the members that are marked as within it. On 23 measured adiabatic ionisation energies of transition metals' compounds (small oxides, carbonyls, Cp compounds and three monofluorides), ωB97M-V is off by a mean of 0.22 eV (2.9%), which passes the limit of 5% that was set beforehand, as do its trends."], "members": [{"member": "IrMe3", "ωB97M-V": 7.51, "PBE0-D3(BJ)": 7.41, "r²SCAN-D4": 7.35, "B2GP-PLYP-D3(BJ)": 7.53, "CCSD(T)": 7.6}, {"member": "IrMeCl2", "note": "The methods disagree on the spin of IrMeCl2⁺: the doublet is lower in B2GP-PLYP-D3(BJ), by up to 0.07 eV. The relaxed IrMeCl2⁺ is taken as the quartet in every method.", "ωB97M-V": 9.38, "PBE0-D3(BJ)": 9.18, "r²SCAN-D4": 9.06, "B2GP-PLYP-D3(BJ)": 9.27, "CCSD(T)": 9.37}, {"member": "IrCl3", "note": "The quartet of IrCl3⁺ lies too close to its doublet to be sure of its spin.", "ωB97M-V": 9.59, "PBE0-D3(BJ)": 9.38, "r²SCAN-D4": 9.19, "B2GP-PLYP-D3(BJ)": 9.26, "CCSD(T)": 9.43}], "agreement": {"margin": 0.05, "all methods": {"on_each_member's_sign": {"agree": 3, "disagree": 0}, "on_each_pair's_order": {"agree": 2, "disagree": 0, "too_close_to_tell": 1}}, "PBE0-D3(BJ) against ωB97M-V": {"on_each_member's_sign": {"agree": 3, "disagree": 0}, "on_each_pair's_order": {"agree": 3, "disagree": 0}, "mean_difference": -0.17, "mean_absolute_difference_as_percent_of_the_mean_size": 1.9, "mean_absolute_difference_in_changes_between_members_as_percent_of_their_mean_size": 5.3}, "r²SCAN-D4 against ωB97M-V": {"on_each_member's_sign": {"agree": 3, "disagree": 0}, "on_each_pair's_order": {"agree": 3, "disagree": 0}, "mean_difference": -0.293, "mean_absolute_difference_as_percent_of_the_mean_size": 3.3, "mean_absolute_difference_in_changes_between_members_as_percent_of_their_mean_size": 11.5}, "B2GP-PLYP-D3(BJ) against ωB97M-V": {"on_each_member's_sign": {"agree": 3, "disagree": 0}, "on_each_pair's_order": {"agree": 2, "disagree": 0, "too_close_to_tell": 1}, "mean_difference": -0.14, "mean_absolute_difference_as_percent_of_the_mean_size": 1.7, "mean_absolute_difference_in_changes_between_members_as_percent_of_their_mean_size": 16.8}, "CCSD(T) against ωB97M-V": {"on_each_member's_sign": {"agree": 3, "disagree": 0}, "on_each_pair's_order": {"agree": 3, "disagree": 0}, "mean_difference": -0.0267, "mean_absolute_difference_as_percent_of_the_mean_size": 1.0, "mean_absolute_difference_in_changes_between_members_as_percent_of_their_mean_size": 12.0}}}, {"quantity": "the adiabatic electron affinity, in eV", "methods_and_checks": ["Single points in PySCF, in a triple-zeta basis with diffuse functions (quadruple zeta for CCSD(T)), on ωB97X-D3(BJ) structures, with a shared spin–orbit shift and, unless the value is vertical, zero-point energy. A member may never have been made. Each ion has the lowest form that any start reached. Other isomers weren't searched for, and may lie lower. The check that follows covers only the members that are marked as within it. On 36 measured adiabatic electron affinities of transition metals' compounds (mostly oxides and carbonyls, with only two halides), ωB97M-V is off by a mean of 0.20 eV (9.8%), which passes the limit of 12% that was set beforehand, as do its trends."], "members": [{"member": "IrMe3", "ωB97M-V": 0.59, "PBE0-D3(BJ)": 0.43, "r²SCAN-D4": 0.4, "B2GP-PLYP-D3(BJ)": 0.41, "CCSD(T)": 0.57}, {"member": "IrMeCl2", "ωB97M-V": 2.83, "PBE0-D3(BJ)": 2.64, "r²SCAN-D4": 2.52, "B2GP-PLYP-D3(BJ)": 2.78, "CCSD(T)": 2.8}, {"member": "IrCl3", "note": "The quartet of IrCl3⁻ lies too close to its doublet to be sure of its spin.", "ωB97M-V": 3.55, "PBE0-D3(BJ)": 3.27, "r²SCAN-D4": 3.1, "B2GP-PLYP-D3(BJ)": 3.36, "CCSD(T)": 3.46}], "agreement": {"margin": 0.05, "all methods": {"on_each_member's_sign": {"agree": 3, "disagree": 0}, "on_each_pair's_order": {"agree": 3, "disagree": 0}}, "PBE0-D3(BJ) against ωB97M-V": {"on_each_member's_sign": {"agree": 3, "disagree": 0}, "on_each_pair's_order": {"agree": 3, "disagree": 0}, "mean_difference": -0.21, "mean_absolute_difference_as_percent_of_the_mean_size": 9.0, "mean_absolute_difference_in_changes_between_members_as_percent_of_their_mean_size": 4.1}, "r²SCAN-D4 against ωB97M-V": {"on_each_member's_sign": {"agree": 3, "disagree": 0}, "on_each_pair's_order": {"agree": 3, "disagree": 0}, "mean_difference": -0.317, "mean_absolute_difference_as_percent_of_the_mean_size": 13.6, "mean_absolute_difference_in_changes_between_members_as_percent_of_their_mean_size": 8.8}, "B2GP-PLYP-D3(BJ) against ωB97M-V": {"on_each_member's_sign": {"agree": 3, "disagree": 0}, "on_each_pair's_order": {"agree": 3, "disagree": 0}, "mean_difference": -0.14, "mean_absolute_difference_as_percent_of_the_mean_size": 6.0, "mean_absolute_difference_in_changes_between_members_as_percent_of_their_mean_size": 4.7}, "CCSD(T) against ωB97M-V": {"on_each_member's_sign": {"agree": 3, "disagree": 0}, "on_each_pair's_order": {"agree": 3, "disagree": 0}, "mean_difference": -0.0467, "mean_absolute_difference_as_percent_of_the_mean_size": 2.0, "mean_absolute_difference_in_changes_between_members_as_percent_of_their_mean_size": 2.4}}}, {"quantity": "the peak of the total cross section for ionisation by electrons, in Å²", "methods_and_checks": ["The binary-encounter-Bethe (BEB) model, on PySCF's Hartree–Fock orbitals with its threshold moved to DFT's ionisation energy, or on G₀W₀'s levels from ωB97X-D3(BJ). Both have core potentials beyond Ne. On 1 measured peak cross section of a transition metal's compound, BEB on Hartree–Fock's levels is off by 0.30 Å² (2.0%), but that is too few to judge."], "members": [{"member": "IrMe3", "BEB on Hartree–Fock's levels": 16.1, "BEB on G₀W₀'s levels": 18.7}, {"member": "IrMeCl2", "BEB on Hartree–Fock's levels": 13.9, "BEB on G₀W₀'s levels": 16.6}, {"member": "IrCl3", "BEB on Hartree–Fock's levels": 13.4, "BEB on G₀W₀'s levels": 16.2}], "agreement": {"BEB on G₀W₀'s levels against BEB on Hartree–Fock's levels": {"on_each_member's_sign": {"agree": 3, "disagree": 0}, "on_each_pair's_order": {"agree": 3, "disagree": 0}, "mean_difference": 2.7, "mean_absolute_difference_as_percent_of_the_mean_size": 18.7, "mean_absolute_difference_in_changes_between_members_as_percent_of_their_mean_size": 7.4}}}, {"quantity": "the mean static electronic polarisability, in Å³", "methods_and_checks": ["ωB97M-V without its VV10 term, in PySCF, with all electrons in x2c-TZVPPall and diffuse functions. The polarisability is the electronic part alone, from the dipole in small static fields. The check that follows covers only the members that are marked as within it. On 16 measured polarisabilities (of hydrides, halides, three metallocenes and OsO4), ωB97M-V is off by a mean of 0.31 Å³ (3.6%), which passes the limit of 6% that was set beforehand, as do its trends."], "members": [{"member": "IrMe3", "ωB97M-V": 12.7}, {"member": "IrMeCl2", "ωB97M-V": 12.4}, {"member": "IrCl3", "ωB97M-V": 12.9}]}]}